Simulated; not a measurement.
{"formula": "Ca2MgPuO6", "space_group": "P2_1/c", "property": "orbital make-up of the electronic states", "method": {"name": "r²SCAN+U (U = 1 eV on Pu), with Löwdin's projections of the states", "program": "dft", "known_error": "We haven't tested it with a U on an f shell, and without a U another choice of orbitals often changes a share by 10 to 60% of itself, and typically moves a centre by 0.1 eV, or by 0.3 for an early metal's d and 0.7 for a metal's p."}, "notes": ["The DFT code projects the states on free atoms' orbitals, made orthogonal by Löwdin's method, and our own script averages over energy, so counts and shares are approximate.", "A shell's centre is the mean energy of the middle 80% of its filled states, over all its element's atoms, and its marks are the means around their 10% and 90% points. Its count includes its share of the bonds, so a formally empty shell has one too.", "What a shell has below the lowest energy that is counted, as in the 2s bands of N, O and F, is left out, so its count can be short.", "Energies are from the valence-band top, and states are counted down to −12 eV. A shell may have gaps between its marks, so its centre is a mean and needn't be a level. Weight in a distant band can pull a mark far out, and the centre too.", "The U lowers the filled states of the shell that it acts on and raises the empty ones, so these figures depend on its size.", "In reality the 5f states of Pu are much changed by spin–orbit coupling and by correlation, which are left out, so their figures are only a rough guide.", "The shares of the highest filled and the lowest empty state are means over any states that are degenerate with them. Those within 0.3 eV can differ, since a flatter band nearby can outweigh that state.", "The rest of the states lies in shells that aren't named, such as most elements' outer s, or in no orbital, as between the atoms. Most metals' empty p shells aren't projected on, so their neighbours' counts and shares take in part of that weight.", "The empty d shell of Ca is projected on for the shares, and not for the counts.", "The d shells of Ca and Pu are wide enough to take in part of the neighbours' states, so their weight in the filled states can be too high.", "The remaining notes are on the crystal's structure and ground state.", "r²SCAN+U can choose the wrong magnetic order, or give one to a crystal that really has none."], "caution": "The crystal's structure or ground state is in some doubt; see the notes after the results.", "structure": {"cell": {"a": 5.555, "b": 5.716, "c": 9.668, "beta": 124.76}, "sites": [["Ca", "4e", 0.2327, 0.0546, 0.7473], ["Mg", "2a", 0, 0, 0], ["Pu", "2d", 0.5, 0, 0.5], ["O", "4e", 0.1479, 0.1964, 0.4479], ["O", "4e", 0.2432, 0.7052, 0.4413], ["O", "4e", 0.3605, 0.0413, 0.2529]], "relaxed_in": "r²SCAN+U (U = 1 eV on Pu)", "starting_structure": "a calculated one from the Alexandria database"}, "values": {"filled_shells": {"Pu 6d": {"electrons_per_atom": 1.7, "centre_eV": -3.94, "lower_mark_eV": -4.6, "upper_mark_eV": -2.9}, "Pu 5f": {"electrons_per_atom": 4.7, "centre_eV": -2.27, "lower_mark_eV": -3.6, "upper_mark_eV": -0.6}, "O 2p": {"electrons_per_atom": 4.9, "centre_eV": -2.74, "lower_mark_eV": -4.3, "upper_mark_eV": -1.3}}, "shares_within_0.3_eV_of_the_valence_band_top_percent": {"Pu 5f": 55, "O 2p": 40, "Ca 3d": 3, "the rest": 2}, "shares_within_0.3_eV_of_the_conduction_band_bottom_percent": {"Pu 5f": 80, "O 2p": 16, "Ca 3d": 1, "the rest": 3}, "shares_of_the_highest_filled_state_percent": {"Pu 5f": 49, "O 2p": 47, "Ca 3d": 2, "the rest": 2}, "shares_of_the_lowest_empty_state_percent": {"Pu 5f": 82, "O 2p": 13, "Ca 3d": 2, "the rest": 4}, "other_spins_edge_below_the_valence_band_top_eV": 0.91, "other_spins_edge_above_the_conduction_band_bottom_eV": 0.7, "top_and_bottom_have_opposite_spins": false}, "ground_state": {"method": "r²SCAN+U", "program": "dft", "energy_above_hull_meV_per_atom": 33, "magnetic_order": "ferromagnetic"}, "notes_on_the_results": {"notes": ["The remaining notes are on the crystal's structure and ground state.", "The ground state's moments on plutonium are the spins alone, without the orbital moments that spin–orbit coupling brings. The real moments on plutonium, and their order, may be quite different, or they may vanish.", "The electrons with a U may settle in several states, and this is the lowest that a search found in this cell."]}, "run_times": {"this_property": ["r²SCAN+U single point with density of states, 2 runs (20 atoms, 100 k-points, 700-point k-mesh for the density of states, spin-polarised): 1.8 to 3.9 min each on 16 vCPUs (Intel Xeon).", "Of these, the runs added for the analysis of the shells (methods run: r²SCAN+U) used 62 vCPU-minutes.", "Of these, the runs added for the analysis of the band edges (methods run: r²SCAN+U) used 28 vCPU-minutes.", "A calculation may also rest on runs that weren't added for it."]}}